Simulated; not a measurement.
{"material": "amorphous Si₇₃Al₁₅Na₁₂ oxide", "nominal_atomic_percent": {"Al": 5.46, "Na": 4.37, "O": 63.57, "Si": 26.59}, "how_its_cells_were_made": "The learned potential PET-MAD-S 1.6 cooled 6 melts of about 102 atoms (starting temperature 4200 to 4500 K) at 92 to 99 K/ps, with its pressure corrected to DFT's, to 45% of their starting temperature, and then to 300 K in a few ps. VASP, in r²SCAN+rVV10 without spin, then relaxed each glass's atoms and volume at 0 K. Springs kept the hot anions from pairing. So fast a quench leaves more disorder than a real glass has, and the composition may really crystallise or unmix.", "cell": "Number 4 of 6. One cell's values scatter about the glass's.", "atoms_in_the_cell": {"Al": 5, "Na": 5, "O": 64, "Si": 27}, "structure": {"method": "A learned potential's quench, last relaxed in r²SCAN+rVV10 by our DFT code.", "cubic_cell_side_angstrom": 11.306, "positions_angstrom": {"Al": [[10.04, 5.26, 0.18], [9.71, 10.54, 0.55], [11.03, 9.95, 5.66], [5.68, 7.8, 2.02], [3.93, 0.29, 7.36]], "Na": [[1.88, 5.36, 10.59], [8.53, 6.05, 2.87], [8.63, 2.43, 0.96], [3.41, 8.49, 10.05], [7.52, 10.6, 6.57]], "O": [[10.04, 11.09, 2.14], [4.73, 7.15, 3.33], [4.02, 7.36, 7.92], [8.14, 0.62, 8.71], [6.84, 0.76, 2.44], [9.83, 2.61, 9.18], [7.37, 7.31, 10.28], [9.51, 0.68, 10.89], [6.74, 9.06, 2.56], [1.57, 7.49, 10.98], [0.92, 10.14, 6.87], [5.93, 0.57, 10.51], [6.32, 5.89, 5.68], [8.32, 5.0, 0.1], [7.73, 7.76, 4.61], [6.71, 6.52, 1.44], [2.36, 0.77, 8.01], [0.12, 8.65, 4.61], [10.96, 4.86, 10.1], [4.36, 11.19, 1.96], [1.58, 3.07, 0.85], [4.14, 1.19, 5.91], [1.13, 4.31, 3.13], [8.03, 7.27, 7.15], [10.87, 0.08, 4.69], [3.83, 9.86, 7.32], [6.71, 1.09, 5.07], [3.31, 1.61, 10.69], [3.38, 8.01, 5.45], [5.24, 2.23, 1.0], [6.01, 4.67, 7.95], [5.62, 0.37, 7.98], [4.81, 2.01, 3.53], [11.18, 4.24, 7.61], [2.47, 10.08, 0.62], [9.59, 9.32, 6.53], [10.45, 4.01, 1.4], [10.93, 0.34, 8.59], [5.27, 2.95, 9.72], [3.89, 5.13, 6.5], [0.1, 1.93, 2.77], [1.71, 6.07, 7.86], [3.71, 5.06, 9.14], [3.08, 9.15, 3.08], [5.67, 3.39, 5.6], [5.85, 8.48, 6.32], [1.18, 2.87, 9.59], [0.93, 0.72, 11.16], [10.82, 6.38, 3.43], [10.33, 6.94, 0.48], [8.48, 9.45, 0.08], [8.09, 10.43, 4.26], [10.61, 6.89, 7.29], [9.32, 8.52, 9.03], [6.92, 9.71, 9.27], [4.59, 8.67, 0.94], [5.82, 5.31, 10.59], [0.73, 5.43, 5.52], [8.97, 1.57, 3.65], [2.16, 6.65, 3.63], [9.35, 8.46, 2.86], [0.55, 8.33, 2.04], [11.2, 9.59, 0.01], [1.61, 10.11, 9.44]], "Si": [[4.25, 8.49, 6.72], [9.63, 1.0, 9.32], [1.27, 10.46, 10.96], [3.34, 7.73, 3.86], [3.3, 5.91, 7.79], [0.46, 3.32, 2.05], [0.3, 7.92, 0.48], [7.97, 8.97, 3.54], [8.04, 8.75, 10.03], [0.34, 5.69, 7.05], [4.91, 1.81, 10.78], [11.1, 3.62, 9.1], [9.45, 8.03, 7.48], [1.77, 2.07, 10.88], [6.96, 7.34, 5.96], [6.65, 0.01, 9.14], [7.66, 0.64, 3.84], [3.65, 9.75, 1.68], [7.1, 6.05, 11.26], [10.41, 0.78, 3.34], [1.13, 11.05, 8.15], [10.88, 8.04, 3.27], [5.47, 4.74, 6.41], [5.26, 1.18, 2.24], [5.25, 4.5, 9.36], [5.27, 1.91, 5.09], [0.91, 5.69, 3.95]]}}, "density": {"method": "The volume that VASP's r²SCAN+rVV10 gave after the learned potential's quench.", "known_error": "It was 4% from the measured density (root mean square) in 45 oxide glasses and dense films.", "g_per_cm3": 2.33}, "thermal_conductivity": {"method": "Calculated by the harmonic theory of Allen and Feldman, in r²SCAN+rVV10 without spin, by our plane-wave PAW DFT code. That relaxed the cell's atoms again at its volume, to 0.003 eV/Å, and found its force constants by perturbation theory, at 500 eV and Γ. They were interpolated to 4×4×4 wavevectors, with the long-ranged forces of the Born charges. A mode's diffusivity sums its couplings to the others by the heat flux, and we gave that sum's delta function a Gaussian's standard deviation of 1.4 meV, which is four spacings of the lower half of the modes. The modes have Bose–Einstein statistics, and the structure is frozen at every temperature. Anharmonicity, the long free paths of sound waves, any electrons' heat and a film's interfaces are left out.", "known_error": "It usually reads low, and it failed its check on films. For about 55 bulk oxide glasses at room temperature, it gave a median 0.8 of the measured value, and 0.65 to 1.1 for eight in ten. About a quarter of those were measured as diffusivities, which we multiplied by our own heat capacities. For 19 oxide and nitride films the median was 0.8 too, but that range was 0.5 to 1.6, and it predicted the changes between one laboratory's films no better than assuming none. In–Zn and In–Ga–Zn oxides read 0.45 to 0.75, and no oxide of Hf or Zr could be checked. Other temperatures are nearly unchecked, and the cold values can be much lower still, as Si₃N₄'s was at 100 K.", "at_300_k_w_per_m_k": 1.01, "along_x_y_and_z_at_300_k_w_per_m_k": [0.992, 1.05, 0.986], "by_temperature_w_per_m_k": {"100 K": 0.507, "150 K": 0.704, "200 K": 0.839, "250 K": 0.936, "300 K": 1.01, "400 K": 1.11, "500 K": 1.17, "600 K": 1.21}}, "dielectric_response": {"method": "Perturbation theory in r²SCAN+rVV10 by our DFT code, on a shifted 2×2×2 mesh, with the ions' part from the harmonic modes at Γ. One soft mode can dominate that part in a cell.", "known_error": "These weren't themselves checked against measurements. In 356 oxide cells both constants were a median 2% above those of a method in VASP, whose static constant erred by about 25% against measured oxides. That one was 1.6 to 1.8 times too high for five of nine films with much La or Zr, and only 0.4 to 0.6 of the four highest measured constants, those of Nb₂O₅, SrTa₂O₆, LaLuO₃ and a bismuth borate.", "electronic_dielectric_constant": 2.21, "static_dielectric_constant": 4.89, "mean_born_charges_e": {"Al": 2.62, "Na": 1.1, "O": -1.63, "Si": 3.18}}, "run_times": ["r²SCAN+rVV10 relaxation, perturbation theory with a field and Allen–Feldman sums in our DFT code (101 atoms): 404 s on 16 vCPUs (AMD EPYC)."]}